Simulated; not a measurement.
{"step": "AlI3* → AlI2* + I*", "covered_by": "CO*, 6 in the cell, or 6.6 a nm²", "face": "CoAl(110)", "about": "Part of a network of reactions for the thermal atomic layer deposition of CoAl on itself. The slab was cut from the crystal at rev-vdW-DF2's lattice (a = 2.839 Å), and is 6.2 Å thick, with its lowest 50% of atoms held and Al and Co outermost. It's the face that NiAl and RhAl have lowest in rev-vdW-DF2, and its surface energy is 5% above that of CoAl's own lowest, (210), at the middle of the film's range of chemical potentials. In rev-vdW-DF2's tests of this slab with Cl, CO and an adatom, a finer k-mesh than the energies' moved an energy of adsorption by up to 0.02 eV (0.8%), a wider cell (where the site was the same) by 0.006 eV (0.3%), and more held layers by 0.04 eV (1.9%), where the percentages are of those energies' mean size. The clean slab has no moment in rev-vdW-DF2, but r²SCAN+rVV10 has a magnetic state that is 41 meV an atom lower, which isn't used.", "method": "Plane-wave PAW DFT in our DFT code. rev-vdW-DF2 made the structures and vibrations, from starts that learned potentials proposed, and r²SCAN+rVV10, optB88-vdW and RPBE are single points on those structures. optB88-vdW is close kin to rev-vdW-DF2, so their agreement shows little. RPBE has no dispersion, so it binds large fragments too weakly, to the slab and to each other. A star marks what is adsorbed. Energies are electronic, with no zero-point energy unless they say so. PET-MAD ran with D3 dispersion. The slab is Al32Co32, with its lowest 32 atoms held, in a cell of 0.91 nm² by 25 Å, with a dipole correction. Its k-mesh is 2×2 shifted for structures and 3×3 shifted for energies, which are extrapolated from a Gaussian smearing of 0.2 eV. Each energy had a search for lower electronic states. rev-vdW-DF2's also tested for a magnet, and the other methods have spin only where it found one. In a bond or a structure the slab's atoms are marked (s) and the layer's (l), and z is from the slab's highest atom under the layer alone. Atoms count as bonded within 1.22 times the sum of their covalent radii plus 0.1 Å, and hollows of different stacking aren't told apart. Wavenumbers are with the slab held still, so by the reduced mass the stretch of a bond to one of its atoms is too low, by up to about half where that atom is much the lighter. The layer is held still too, so the stretch of a heavy atom's bond to one of its light atoms can be several times too low. The layer's copies are spectators, and whatever the equation names is added to them. Every structure has that same count, which stay whole on the slab but are arranged anew, and its energy is taken against the layer alone, as its own search arranged it, which needn't be the lowest way. What is added can squeeze the spectators into the rest of a small cell, which can cost more than on a wide face at this coverage. Only a metal atom that is added, bare or in a complex, may bond to spectators, and not if one of its ligands is their like. Any other bond to one counts as another species, and so as another step. Whether such a layer would form, or last at a process's temperature, isn't tested here. Each reactant and product is at its lowest found, in a cell of its own with the whole layer. But AlI3* was sought by landing the free molecule, so a lower form may lie behind a barrier. A path may pass through such a form, and the values still count from the given one.", "the_layer_alone_in_rev-vdW-DF2": {"copies_by_their_bonds": {"C to 1 Co": 6}}, "search": "The learned potential PET-MAD began 18 scans and 40 guesses with the bonds half made, tried tops in 64 further arrangements of the spectators, and refined the lowest. DFT tried 1 of its lowest paths, and a lower one may exist. Moves between sites, of the spectators too, are taken to be faster than the step.", "known_errors": ["Against 15 barriers of small molecules on Ru, Rh, Ir and NiAl, derived from measurements (three are those of functionals that match molecular beams, one of them RPBE), the mean absolute error was 0.41 eV (46% of the mean size) in rev-vdW-DF2, 0.50 (55%) in r²SCAN+rVV10, 0.35 (39%) in optB88-vdW and 0.16 (18%) in RPBE. On average rev-vdW-DF2 put the 7 from the gas 0.56 eV (77%) too low, the 5 splittings on the surface 0.29 eV (31%) too low and the 3 recombinations 0.28 eV (22%) too high. In rev-vdW-DF2, 29 differences between them of over 0.2 eV (0.87 on average) were 58% off, and 86% had the right sign. So rev-vdW-DF2 missed our pass mark (0.2 eV and 25%, with differences under 50% off and 85% right in sign). RPBE met it. Trends between faces are barely tested. No measured case had a halogen, a precursor or a large ligand, or was on Mo or a silicide.", "In all 26 whole reactions that were checked against tabulated enthalpies (of metal halides, carbonyls and RuO₄), all four methods put the way from the gaseous precursor to the film too far uphill, by a mean 1.6 to 1.9 eV a molecule (47% to 57% of the mean size). Their spread doesn't show this error, and how it's shared among the steps is unknown.", "That check is of clean faces. Among spectators only two values were checked, water's binding among O on Ru and CO's barrier to burning among O on Rh (with 0.44 of a layer, against the measured 0.5), and the mean absolute error was 0.18 eV (20% of the mean size) in rev-vdW-DF2, 0.33 (37%) in r²SCAN+rVV10, 0.18 (21%) in optB88-vdW and 0.27 (30%) in RPBE. These are too few for a pass.", "A lower arrangement may exist. A fragment that is no step's reactant has seldom had such a start.", "Of 161 random states and tops on covered faces, a search twice as long from another seed found one lower by over 0.1 eV for 29 (18%), by 1.12 eV at most, and only a higher one for 25. It found one for 1 of the 2 that had none.", "In 14 random cases with no spin in the narrower cells, VASP's r²SCAN+rVV10 gave the saddles' heights over their two ends within 0.008 eV of this program's on average (1.0% of their mean size), and 0.04 eV at worst."], "outcome": "The top is a saddle that was converged on DFT's forces, with a negative curvature along its mode. DFT relaxations from its two sides gave the structures before and after it. Those could stop at 0.05 eV/Å, so either may be a shelf and no true minimum.", "top_above_the_reactants_eV": {"covered": {"rev-vdW-DF2": 0.51, "r²SCAN+rVV10": 0.49, "optB88-vdW": 0.64, "RPBE": 1.2, "range": "0.71 eV, 100% of their mean size (0.15 eV without RPBE)"}, "clean": {"rev-vdW-DF2": 0.13, "r²SCAN+rVV10": 0.19, "optB88-vdW": 0.08, "RPBE": 0.11}}, "top_above_the_free_molecule_eV": {"covered": {"rev-vdW-DF2": -0.92, "r²SCAN+rVV10": -1.2, "optB88-vdW": -0.87, "RPBE": 1.41, "range": "2.61 eV, 237% of their mean size (0.33 eV without RPBE)", "signs": "differ, but only by RPBE's"}, "clean": {"rev-vdW-DF2": -3.43, "r²SCAN+rVV10": -3.71, "optB88-vdW": -3.27, "RPBE": -1.98}}, "rise_of_the_top_from_the_clean_face_eV": {"rev-vdW-DF2": 2.51, "r²SCAN+rVV10": 2.51, "optB88-vdW": 2.4, "RPBE": 3.38, "range": "0.98 eV, 36% of their mean size (0.11 eV without RPBE)", "signs": "agree"}, "entrance": "PET-MAD pressed the molecule through the layer onto the slab and lifted it off in several ways, and DFT relaxed only the highest point of the lowest one or two, with the height of its centre held and springs that keep its bonds from stretching far, which can raise it. A point whose layer then moved by over 0.8 Å is passed over, so the easiest way in may be lower. It lay 4.7 Å from the slab, and at -0.47 eV against the free molecule in rev-vdW-DF2. So no clear barrier over the gas was seen, but the potential may hide one further in. The layer moved by up to 0.7 Å in that relaxation, so a point further in may lie higher.", "rates": {"about": "By transition-state theory, at kT/h over the highest in free energy of the top and the two sides, with no tunnelling, diffusion or count of equivalent paths. Where two fragments meet, a constant is per site, and is to be multiplied by both coverages. The adsorbate's atoms vibrate harmonically on a rigid slab, with imaginary modes and those under 50 cm⁻¹ raised to that, which understates the entropy of what is loosely bound. They leave out the layer's own vibrations and the entropy of its arrangements. The products apart have no energy here, so no rise to them is counted.", "°C": [200, 300, 400], "forward": {"rev-vdW-DF2_zero_point_change_to_the_top_eV": -0.01, "rev-vdW-DF2_prefactor_over_the_top_at_300_°C_per_s": "7.9e+11", "log10_rate_constant_per_s": {"rev-vdW-DF2": [6.5, 7.5, 8.1], "r²SCAN+rVV10": [6.8, 7.7, 8.3], "optB88-vdW": [5.1, 6.3, 7.1], "RPBE": [-0.8, 1.4, 3.0], "range": [7.6, 6.3, 5.3], "range_without_RPBE": [1.7, 1.4, 1.2]}}, "from_the_gas": {"about": "Of an ideal gas that is trapped at every collision, and then either leaves or takes this step, on 15 sites a nm². It assumes a free way to where the path begins, which may be a ready hole in the layer, so the real chance may be orders of magnitude lower.", "collisions_per_site_and_s_at_10_Pa": [4000.0, 3600.0, 3400.0], "log10_chance_per_collision_if_the_way_in_is_free": {"rev-vdW-DF2": [0.0, 0.0, -0.1], "r²SCAN+rVV10": [0.0, 0.0, 0.0], "optB88-vdW": [0.0, 0.0, -0.1], "RPBE": [-21.5, -18.6, -16.6], "range": [21.5, 18.6, 16.6], "range_without_RPBE": [0.0, 0.0, 0.1]}}}, "in_rev-vdW-DF2": {"apart": {"AlI3*": "I to 1 Co; Al to a spectator's O"}, "along_the_path": {"before": {"eV_against_the_top_on_the_structures_mesh": -0.02, "parting_Al1–I3_Å": 3.23, "bonded": "Al to 1 Co; I to 1 Al and 1 Co; Al to a spectator's O; Al to a spectator's C"}, "top": {"eV_against_the_top_on_the_structures_mesh": 0.0, "parting_Al1–I3_Å": 3.38, "bonded": "Al to 1 Co; I to 1 Al and 1 Co; Al to a spectator's O; Al to a spectator's C"}, "after": {"eV_against_the_top_on_the_structures_mesh": -0.29, "parting_Al1–I3_Å": 3.6, "bonded": "Al to 2 Al and 1 Co; I to 2 Al and 2 Co; Al to a spectator's O; Al to a spectator's C"}}, "at_the_top": {"bonds_to_the_slab_Å": {"Al1–Co(s)": [2.46], "I3–Co(s)": [2.58], "I3–Al(s)": [2.75]}, "own_bonds_Å": {"Al1–I2": 2.52, "Al1–I4": 2.53}, "bader_charge_e": 0.46, "bader_charges_e": {"Al1": 2.06, "I2": -0.62, "I3": -0.35, "I4": -0.63}, "work_function_eV": {"the_layer_alone": 5.87, "with_it": 5.84}, "wavenumbers_cm-1": "33 41 51 58 66 71 91 114 126 230 356 360", "to_the_nearest_spectators_Å": ["Al1–O(l) 1.92", "Al1–C(l) 2.28", "I3–C(l) 3.15", "I4–O(l) 3.23"], "structure_Å": "Al1 0.00 0.00 2.45; I2 -1.75 0.95 3.99; I3 -2.36 -2.42 2.28; I4 1.10 -1.94 3.64; Co(s) 0.34 0.36 0.04; Al(s) -3.81 -2.05 -0.02; Co(s) -1.33 -2.09 -0.06; O(l) 1.31 1.40 2.52; C(l) 1.27 1.47 1.26; C(l) -3.47 -5.27 1.52; O(l) 4.16 -2.50 2.78"}}, "notes": ["AlI3* is bound differently on the clean face (Al to 2 Al and 2 Co; I to 2 Al and 2 Co (×2)), so the two faces' values are of unlike states.", "In RPBE the reactant lies above the free molecule at this structure, so barriers and rates from that state mean little there."], "doubts": ["Some of these results are doubtful; see the notes after them."], "notes_on_the_results": {"doubts": ["On PET-MAD 92 of 112 starts of AlI3* on the clean face broke up, so it may split as it lands. Its state is only the lowest that stayed whole.", "In AlI3* on the clean face one Al–I bond is 3.16 Å, against another's 2.51, so that ligand has nearly left.", "In AlI3* on the clean face one Al–I bond is 3.16 Å, against another's 2.51, so that ligand has nearly left.", "On a rigid slab the saddle has no imaginary mode, so its lowest one is left out of the rates."]}, "run_times": ["a search for a fragment's layers with the learned potential PET-MAD (92 atoms): 2,304 s on 16 vCPUs (AMD EPYC).", "anneals by molecular dynamics, and relaxations with a learned potential, and not DFT (76 atoms): 90 s on one shared H100.", "relaxations with a learned potential, and not DFT (76 atoms): 2 s on one shared H100.", "rev-vdW-DF2 relaxation of a slab in our DFT code, 5 runs (76 atoms): 61 to 246 s each on 16 vCPUs (AMD EPYC, Intel Xeon).", "rev-vdW-DF2 single point on a slab in our DFT code, with a search for lower electronic states, 4 runs (76 to 80 atoms): 32 to 508 s each on 16 vCPUs (AMD EPYC, Intel Xeon).", "a search for a fragment's poses with the learned potential PET-MAD (68 atoms): 641 s on 16 vCPUs (AMD EPYC).", "a search for a step's saddles with the learned potential PET-MAD, 2 runs (68 to 80 atoms): 794 to 1,045 s each on 16 vCPUs (AMD EPYC).", "a search for a fragment's poses among spectators with the learned potential PET-MAD (80 atoms): 737 s on 16 vCPUs (AMD EPYC).", "rev-vdW-DF2 search for a saddle and its ends in our DFT code, with the learned potential PET-MAD choosing the steps (80 atoms): 433 s on 16 vCPUs (Intel Xeon).", "r²SCAN+rVV10 single point on a slab in our DFT code, with a search for lower electronic states, 2 runs (76 to 80 atoms): 101 to 130 s each on 16 vCPUs (AMD EPYC).", "optB88-vdW single point on a slab in our DFT code, with a search for lower electronic states, 2 runs (76 to 80 atoms): 80 to 195 s each on 16 vCPUs (Intel Xeon).", "RPBE single point on a slab in our DFT code, with a search for lower electronic states, 2 runs (76 to 80 atoms): 26 to 64 s each on 16 vCPUs (AMD EPYC, Intel Xeon).", "rev-vdW-DF2 force constants of an adsorbate by finite differences in our DFT code (80 atoms): 208 s on 16 vCPUs (AMD EPYC)."]}